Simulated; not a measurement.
{"formula": "Ba6Sb2I3Br", "space_group": "C2/m", "property": "relaxed structure and formation energy", "method": {"name": "r²SCAN+rVV10", "program": "dft"}, "notes": ["A learned potential took the relaxation's first steps, and DFT finished it. No distortion of lower symmetry was looked for, except any that an order of spins or orbitals brings, so the crystal may be unstable against one.", "The values with spin–orbit coupling rest on a further run, with no atom moved. All the others leave it out.", "The hull is built from a list of measured and predicted phases of these elements, in the same method. Most of those were relaxed by a learned potential and then loosely by DFT, which in a few left the potential's cell as it was.", "The states at the Fermi level are averaged over about 0.1 eV.", "A label such as Ba1 counts that element's sites, in the structure's order.", "Our list of phases has no other structure of this formula, so none was compared."], "structure": {"cell": {"a": 21.552, "b": 4.972, "c": 9.786, "beta": 104.36}, "sites": [["Ba", "4i", 0.1622, 0, 0.5925], ["Ba", "4i", 0.1728, 0, 0.0666], ["Ba", "4i", 0.4961, 0, 0.2582], ["Sb", "4i", 0.3375, 0, 0.177], ["I", "2a", 0, 0, 0], ["I", "4i", 0.3331, 0, 0.6691], ["Br", "2c", 0, 0, 0.5]], "relaxed_in": "r²SCAN+rVV10", "before_relaxation": {"source": "a calculated one from the Alexandria database", "space_group": "C2/m", "cell": {"a": 21.901, "b": 5.029, "c": 9.986, "beta": 104.4}, "sites": [["Ba", "4i", 0.1629, 0, 0.5971], ["Ba", "4i", 0.1732, 0, 0.0651], ["Ba", "4i", 0.4942, 0, 0.2564], ["Sb", "4i", 0.3366, 0, 0.1754], ["I", "2a", 0, 0, 0], ["I", "4i", 0.334, 0, 0.6681], ["Br", "2c", 0, 0, 0.5]]}}, "values": {"formation_energy_eV_per_atom": -1.693, "energy_above_hull_meV_per_atom": 20, "cohesive_energy_eV_per_atom": 3.76, "band_gap_eV": 0.0, "states_at_fermi_level_per_eV_per_atom": 0.4, "unenhanced_sommerfeld_coefficient_mJ_per_K2_per_mol_of_atoms": 0.95, "density_g_per_cm3": 5.0, "volume_Å3_per_atom": 42.33, "magnetic_order": "none", "formation_energy_with_spin_orbit_eV_per_atom": -1.687, "band_gap_with_spin_orbit_eV": 0.0, "states_at_fermi_level_with_spin_orbit_per_eV_per_atom": 0.4, "dimensions_of_bonding": 3, "is_polar": false, "nearest_neighbours_Å": {"Ba–Sb": 3.31, "Ba–Br": 3.39, "Ba–I": 3.56}, "neighbours": {"Ba1": "2 Sb at 3.36 Å, 1 Br at 3.39 Å and 3 I (1 at 3.57 and 2 at 3.59 Å)", "Ba2": "3 Sb (2 at 3.41 and 1 at 3.45 Å) and 3 I (2 at 3.61 and 1 at 3.62 Å)", "Ba3": "1 Sb at 3.31 Å, 2 Br at 3.42 Å and 3 I (2 at 3.56 and 1 at 3.57 Å)", "Sb": "6 Ba at 3.31 to 3.45 Å [octahedron, angles 84 to 96°]", "I1 and I2": "6 Ba at 3.56 to 3.62 Å [IBa₆ octahedron, angles 86 to 94°]", "Br": "6 Ba (2 at 3.39 and 4 at 3.42 Å) [BrBa₆ octahedron, angles 87 to 93°]"}, "lowest_mixture_of_other_formulas": [{"formula": "Ba3SbI2", "space_group": "Fddd", "share_of_atoms": 0.571, "formation_energy_eV_per_atom": -1.666, "structure_is_from": "Alexandria"}, {"formula": "Ba5Sb3Br", "space_group": "P6_3/mcm", "share_of_atoms": 0.214, "formation_energy_eV_per_atom": -1.577, "structure_is_by_analogy": true}, {"formula": "BaIBr", "space_group": "Pnma", "share_of_atoms": 0.179, "formation_energy_eV_per_atom": -2.372, "structure_is_from": "the Materials Project"}, {"formula": "Ba", "share_of_atoms": 0.036}], "energy_above_that_mixture_meV_per_atom": 20}, "notes_on_the_results": {"notes": ["Through its 3 I and 1 Br, Ba1 shares edges with 5 Ba, and corners with 10 Ba (Ba–Br/I–Ba 86 to 180°). Through its 3 I, Ba2 shares edges with 3 Ba, and corners with 9 Ba (Ba–I–Ba 86 to 180°). Through its 3 I and 2 Br, Ba3 shares edges with 8 Ba, and corners with 9 Ba (Ba–Br/I–Ba 86 to 180°). That count leaves out Sb.", "The formation energy is relative to bcc Ba, rhombohedral Sb, solid I₂ and solid Br₂.", "No moments survive from a start with parallel spins. The first, coarse run had moments, which died in the relaxation."], "on_the_method": {"known_error": "On compounds with a large volume per atom in our tests, it missed measured formation enthalpies by 0.06 eV per atom and volumes by 1.7% on average. Its competing phases and elements may have used any of our builds. Put on one zero, their energies agreed within 0.13 meV per atom in nine of ten, but about one magnetic run in fifty ended in another state."}}, "run_times": {"relaxation_and_ground_state": ["The learned potential PET-MAD, first guess at the structure, which DFT may not use (12 atoms): 12 s on 4 vCPUs (AMD EPYC).", "r²SCAN+rVV10 single point (12 atoms, 24 k-points, spin-polarised): 30 s on 4 vCPUs (Intel Xeon).", "r²SCAN+rVV10 single point, 2 runs (12 atoms, 80 k-points, light settings): 10 s (spin-polarised) and 10 s on 16 vCPUs (Intel Xeon).", "r²SCAN+rVV10 relaxation, 3 runs (12 atoms): from 45 s to 57 s (both of those: 80 k-points, spin-polarised, 6 steps) on 16 vCPUs (Intel Xeon), summing to 2.5 min.", "r²SCAN+rVV10 single point with band energies (12 atoms, 96 k-points, bands at 157 k-points): 51 s on 16 vCPUs (Intel Xeon).", "r²SCAN+rVV10 single point with density of states (12 atoms, 36 k-points, 288-point k-mesh for the density of states): 24 s on 16 vCPUs (Intel Xeon).", "r²SCAN+rVV10+SOC single point with density of states (12 atoms, 36 k-points, 288-point k-mesh for the density of states): 79 s on 16 vCPUs (Intel Xeon).", "Together these used 89 vCPU-minutes."]}}